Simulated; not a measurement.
{"series": "Wet etching of SiH(CH₃)₂–OSiH₃, with 3 further water molecules", "what_changes": "the etchant", "about": "These values are gathered from the members' own records, and the series may have further members that aren't given here. A pair of members is compared in the methods that have both. The methods disagree on it if two put it in opposite orders, each by more than any stated margin, and it's otherwise too close to tell if one is within that margin. Signs are counted likewise. A percentage is null where the mean size is within the margin. Agreement between methods doesn't show that they're right.", "quantities": [{"quantity": "the free-energy barrier at 25 °C, in kJ/mol, as the largest rise from the separate reactants, their complex or an intermediate", "methods_and_checks": ["Each cluster is a free molecule, whose name gives the bond that breaks after a dash, or as atoms 1 and 2 of its SMILES, and one step's rate isn't a film's etch rate. The functionals' values are def2-TZVPD single points by PySCF 2.15.1, in SMD water unless another continuum is named, on B3LYP-D4's structures, which a learned potential proposed, and with B3LYP-D4's vibrations. Any CCSD(T) is Psi4 1.11's DLPNO, with MP2's correction to the basis limit and ωB97M-V's solvation. The separate reactants are the cluster alone, and the etchant with its waters, each at 1 mol/L but for water, which is pure. Every method's barrier is along the path whose top is the lowest found by ωB97M-V, though it may start from a minimum beside that path, and every method's highest free energy is on that same path, which needn't be the lowest by the other methods. These calculations missed their check against measurements. ωB97M-V's barriers are 13 kJ/mol (17%) off on average for molecules in water, and order 49 of 53 clearly different pairs rightly, but its differences are about as far off as the measured ones are large. Against films' etch rates it's 27 kJ/mol (30%) off for Si, Ge and their compounds, and 44 (54%) too low for metals' oxides. It orders only 24 of 35 clear pairs of films rightly, and wrongly makes nitride faster than silica in dilute HF, and Ge slower than Si in H₂O₂.", {"for": ["OH⁻", "H₃O⁺ (hydrolysis)", "water, helped by H₃PO₄"], "about": "Water's own path also runs in such a bath, so a barrier above water's doesn't mean that this etchant slows the step."}, {"for": ["H₃O⁺ (hydrolysis)"], "about": "H₃O⁺ has to stay beside the bond, and one of its own few waters attacks, so its barrier is probably higher than in a bath. "}, {"for": ["HF with H₃O⁺"], "about": "The etchant's parts start together, and the cost of bringing them together from a dilute bath is left out."}], "members": [{"member": "water", "note": "Direct.", "ωB97M-V": 120.8, "PBE0-D3(BJ)": 114.6, "r²SCAN-D4": 106.6, "LC-ωPBE-D3(BJ)": 118.5, "CCSD(T)": 135.6, "ωB97M-V in C-PCM": 128.1}, {"member": "OH⁻", "note": "Associative.", "ωB97M-V": 55.8, "PBE0-D3(BJ)": 60.2, "r²SCAN-D4": 53.7, "LC-ωPBE-D3(BJ)": 63.0, "CCSD(T)": 61.3, "ωB97M-V in C-PCM": 53.8}, {"member": "H₃O⁺ (hydrolysis)", "note": "Associative.", "PBE0-D3(BJ)": 87.1, "r²SCAN-D4": 89.0, "LC-ωPBE-D3(BJ)": 87.3, "CCSD(T)": 90.3, "ωB97M-V in C-PCM": 81.3}, {"member": "HF", "note": "Associative.", "ωB97M-V": 85.9, "PBE0-D3(BJ)": 84.9, "r²SCAN-D4": 77.1, "LC-ωPBE-D3(BJ)": 87.0, "CCSD(T)": 98.8, "ωB97M-V in C-PCM": 97.1}, {"member": "F⁻", "note": "Associative.", "ωB97M-V": 69.9, "PBE0-D3(BJ)": 71.8, "r²SCAN-D4": 64.2, "LC-ωPBE-D3(BJ)": 78.6, "CCSD(T)": 73.9, "ωB97M-V in C-PCM": 68.9}, {"member": "HF₂⁻", "note": "Associative.", "ωB97M-V": 87.4, "PBE0-D3(BJ)": 91.4, "r²SCAN-D4": 87.7, "LC-ωPBE-D3(BJ)": 92.4, "CCSD(T)": 92.7, "ωB97M-V in C-PCM": 89.1}, {"member": "HF with H₃O⁺", "note": "Direct. Its zero leaves out the coming together of HF and H₃O⁺ from a dilute bath, whose free energy is +21 kJ/mol by ωB97M-V at 1 mol/L, from three waters round each.", "ωB97M-V": 70.7, "PBE0-D3(BJ)": 74.5, "r²SCAN-D4": 71.5, "LC-ωPBE-D3(BJ)": 71.5, "ωB97M-V in C-PCM": 90.8}, {"member": "H₃PO₄", "note": "Direct.", "ωB97M-V": 88.7, "PBE0-D3(BJ)": 88.7, "r²SCAN-D4": 87.1, "LC-ωPBE-D3(BJ)": 86.6, "ωB97M-V in C-PCM": 94.7}, {"member": "water, helped by H₃PO₄", "note": "Associative.", "ωB97M-V": 94.3, "PBE0-D3(BJ)": 93.8, "r²SCAN-D4": 92.5, "LC-ωPBE-D3(BJ)": 91.5, "ωB97M-V in C-PCM": 106.5}]}, {"quantity": "the path's highest free energy above the separate reactants at 25 °C, in kJ/mol", "methods_and_checks": ["Each cluster is a free molecule, whose name gives the bond that breaks after a dash, or as atoms 1 and 2 of its SMILES, and one step's rate isn't a film's etch rate. The functionals' values are def2-TZVPD single points by PySCF 2.15.1, in SMD water unless another continuum is named, on B3LYP-D4's structures, which a learned potential proposed, and with B3LYP-D4's vibrations. Any CCSD(T) is Psi4 1.11's DLPNO, with MP2's correction to the basis limit and ωB97M-V's solvation. The separate reactants are the cluster alone, and the etchant with its waters, each at 1 mol/L but for water, which is pure. Every method's barrier is along the path whose top is the lowest found by ωB97M-V, though it may start from a minimum beside that path, and every method's highest free energy is on that same path, which needn't be the lowest by the other methods. These calculations missed their check against measurements. ωB97M-V's barriers are 13 kJ/mol (17%) off on average for molecules in water, and order 49 of 53 clearly different pairs rightly, but its differences are about as far off as the measured ones are large. Against films' etch rates it's 27 kJ/mol (30%) off for Si, Ge and their compounds, and 44 (54%) too low for metals' oxides. It orders only 24 of 35 clear pairs of films rightly, and wrongly makes nitride faster than silica in dilute HF, and Ge slower than Si in H₂O₂.", {"for": ["OH⁻", "H₃O⁺ (hydrolysis)", "water, helped by H₃PO₄"], "about": "Water's own path also runs in such a bath, so a barrier above water's doesn't mean that this etchant slows the step."}, {"for": ["H₃O⁺ (hydrolysis)"], "about": "H₃O⁺ has to stay beside the bond, and one of its own few waters attacks, so its barrier is probably higher than in a bath. "}, {"for": ["HF with H₃O⁺"], "about": "The etchant's parts start together, and the cost of bringing them together from a dilute bath is left out."}], "members": [{"member": "water", "ωB97M-V": 120.8, "PBE0-D3(BJ)": 114.6, "r²SCAN-D4": 106.6, "LC-ωPBE-D3(BJ)": 118.5, "CCSD(T)": 135.6, "ωB97M-V in C-PCM": 128.1}, {"member": "OH⁻", "ωB97M-V": 55.8, "PBE0-D3(BJ)": 60.2, "r²SCAN-D4": 53.7, "LC-ωPBE-D3(BJ)": 63.0, "CCSD(T)": 61.3, "ωB97M-V in C-PCM": 53.8}, {"member": "H₃O⁺ (hydrolysis)", "PBE0-D3(BJ)": 87.1, "r²SCAN-D4": 89.0, "LC-ωPBE-D3(BJ)": 87.3, "CCSD(T)": 90.3, "ωB97M-V in C-PCM": 81.3}, {"member": "HF", "ωB97M-V": 85.9, "PBE0-D3(BJ)": 84.9, "r²SCAN-D4": 77.1, "LC-ωPBE-D3(BJ)": 87.0, "CCSD(T)": 98.8, "ωB97M-V in C-PCM": 97.1}, {"member": "F⁻", "ωB97M-V": 69.9, "PBE0-D3(BJ)": 71.8, "r²SCAN-D4": 64.2, "LC-ωPBE-D3(BJ)": 78.6, "CCSD(T)": 73.9, "ωB97M-V in C-PCM": 68.9}, {"member": "HF₂⁻", "ωB97M-V": 87.4, "PBE0-D3(BJ)": 91.4, "r²SCAN-D4": 87.7, "LC-ωPBE-D3(BJ)": 92.4, "CCSD(T)": 92.7, "ωB97M-V in C-PCM": 89.1}, {"member": "HF with H₃O⁺", "ωB97M-V": 70.7, "PBE0-D3(BJ)": 74.5, "r²SCAN-D4": 71.5, "LC-ωPBE-D3(BJ)": 71.5, "ωB97M-V in C-PCM": 90.8}, {"member": "H₃PO₄", "ωB97M-V": 88.7, "PBE0-D3(BJ)": 88.7, "r²SCAN-D4": 87.1, "LC-ωPBE-D3(BJ)": 86.6, "ωB97M-V in C-PCM": 94.7}, {"member": "water, helped by H₃PO₄", "ωB97M-V": 94.3, "PBE0-D3(BJ)": 93.8, "r²SCAN-D4": 92.5, "LC-ωPBE-D3(BJ)": 91.5, "ωB97M-V in C-PCM": 106.5}]}, {"quantity": "the free energy of the whole reaction with the neutral reagent, between separate molecules with no explicit water at 25 °C, in kJ/mol", "methods_and_checks": ["Each cluster is a free molecule, whose name gives the bond that breaks after a dash, or as atoms 1 and 2 of its SMILES, and one step's rate isn't a film's etch rate. The functionals' values are def2-TZVPD single points by PySCF 2.15.1, in SMD water unless another continuum is named, on B3LYP-D4's structures, which a learned potential proposed, and with B3LYP-D4's vibrations. Any CCSD(T) is Psi4 1.11's DLPNO, with MP2's correction to the basis limit and ωB97M-V's solvation. The separate reactants are the cluster alone, and the etchant with its waters, each at 1 mol/L but for water, which is pure.", "Against eight measured equilibria, ωB97M-V's net reactions are 28 kJ/mol (109%) too favourable for the four in which HF replaces a borate's OH, and 6 (47%) off on average for the rest.", {"for": ["HF"], "about": "Against the NBS tables (Wagman et al., J. Phys. Chem. Ref. Data 11, Suppl. 2, 1982), ωB97M-V in SMD hydrates a lone HF 14 kJ/mol (43%) too weakly, and a water 4 kJ/mol (16%) too strongly, which by itself makes the side with HF too high."}], "members": [{"member": "water", "ωB97M-V": 6.6, "PBE0-D3(BJ)": 7.6, "r²SCAN-D4": 6.0, "LC-ωPBE-D3(BJ)": 9.1, "CCSD(T)": 8.9, "ωB97M-V in C-PCM": 7.0}, {"member": "HF", "ωB97M-V": -33.8, "PBE0-D3(BJ)": -31.1, "r²SCAN-D4": -35.8, "LC-ωPBE-D3(BJ)": -30.5, "CCSD(T)": -30.9, "ωB97M-V in C-PCM": -30.4}, {"member": "H₃PO₄", "ωB97M-V": 2.6, "PBE0-D3(BJ)": 3.0, "r²SCAN-D4": 4.4, "LC-ωPBE-D3(BJ)": 1.7, "CCSD(T)": 3.6, "ωB97M-V in C-PCM": 5.6}], "agreement": {"margin": 4.0, "all methods": {"on_each_member's_sign": {"agree": 2, "disagree": 0, "too_close_to_tell": 1}, "on_each_pair's_order": {"agree": 2, "disagree": 0, "too_close_to_tell": 1}}, "PBE0-D3(BJ) against ωB97M-V": {"on_each_member's_sign": {"agree": 2, "disagree": 0, "too_close_to_tell": 1}, "on_each_pair's_order": {"agree": 2, "disagree": 0, "too_close_to_tell": 1}, "mean_difference": 1.37, "mean_absolute_difference_as_percent_of_the_mean_size": 9.5, "mean_absolute_difference_in_changes_between_members_as_percent_of_their_mean_size": 5.7}, "r²SCAN-D4 against ωB97M-V": {"on_each_member's_sign": {"agree": 2, "disagree": 0, "too_close_to_tell": 1}, "on_each_pair's_order": {"agree": 2, "disagree": 0, "too_close_to_tell": 1}, "mean_difference": -0.267, "mean_absolute_difference_as_percent_of_the_mean_size": 10.2, "mean_absolute_difference_in_changes_between_members_as_percent_of_their_mean_size": 9.4}, "LC-ωPBE-D3(BJ) against ωB97M-V": {"on_each_member's_sign": {"agree": 2, "disagree": 0, "too_close_to_tell": 1}, "on_each_pair's_order": {"agree": 2, "disagree": 0, "too_close_to_tell": 1}, "mean_difference": 1.63, "mean_absolute_difference_as_percent_of_the_mean_size": 15.6, "mean_absolute_difference_in_changes_between_members_as_percent_of_their_mean_size": 10.4}, "CCSD(T) against ωB97M-V": {"on_each_member's_sign": {"agree": 2, "disagree": 0, "too_close_to_tell": 1}, "on_each_pair's_order": {"agree": 2, "disagree": 0, "too_close_to_tell": 1}, "mean_difference": 2.07, "mean_absolute_difference_as_percent_of_the_mean_size": 14.4, "mean_absolute_difference_in_changes_between_members_as_percent_of_their_mean_size": 4.7}, "ωB97M-V in C-PCM against ωB97M-V": {"on_each_member's_sign": {"agree": 2, "disagree": 0, "too_close_to_tell": 1}, "on_each_pair's_order": {"agree": 2, "disagree": 0, "too_close_to_tell": 1}, "mean_difference": 2.27, "mean_absolute_difference_as_percent_of_the_mean_size": 15.8, "mean_absolute_difference_in_changes_between_members_as_percent_of_their_mean_size": 7.4}}}]}